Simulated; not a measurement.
{"formula": "BaOsO3", "space_group": "Pm-3m", "property": "magnetic ground state among collinear orders", "method": {"name": "r²SCAN", "program": "dft", "known_error": "On oxides and halides that come out as metals without a U in our tests, it told rightly whether a magnet has a net moment or is an antiferromagnet in 25 of 44, and gave moments to 32 of 38 that have no magnetic order. Its competing phases and elements may have used one too. Put on one zero, their energies agreed within 0.13 meV per atom in nine of ten, but about one magnetic run in fifty ended in another state."}, "notes": ["The moments are spins alone, and a site's is that within a sphere whose radius is about 0.4 of its atom's shortest bond. That holds only a third to three quarters of a 4d or 5d ion's spin.", "The values with spin–orbit coupling rest on a further run, with no atom moved and the spins started along c. All the others leave it out.", "A real form can lie above another if it is made at high pressure or temperature. DFT can also misrank two forms, as r²SCAN puts rutile above anatase, and hcp Co above bcc.", "Without a U, r²SCAN can turn an insulating oxide or halide with moments into a metal.", "The magnetic orders were compared without spin–orbit coupling, which is strong on Os, and can change which is lowest.", "r²SCAN can give a metal moments that are too large, or that the real one lacks, and can choose the wrong order."], "caution": "Some of these results are doubtful; see the notes after them.", "structure": {"cell": {"a": 4.027}, "sites": [["Ba", "1a", 0, 0, 0], ["Os", "1b", 0.5, 0.5, 0.5], ["O", "3c", 0, 0.5, 0.5]], "relaxed_in": "r²SCAN", "starting_structure": "a calculated one from the Materials Project"}, "values": {"magnetic_order": "antiferromagnetic", "kind_of_order_is_decided_in_this_method": true, "net_moment_μB_per_formula_unit": 0.0, "site_moments_μB": {"Os": [0.85, -0.85], "O": [0.23, -0.23, 0.16, -0.16, 0.0]}, "with_spin_orbit": {"sizes_of_spin_moments_μB": {"Os": 0.71, "O": {"from": 0.0, "to": 0.18}}}, "without_it_on_the_same_k_points": {"sizes_of_spin_moments_μB": {"Os": 0.83, "O": {"from": 0.0, "to": 0.23}}}, "list_of_orders": [{"order": "parallel spins", "energy_meV_per_magnetic_atom": 0}, {"order": "the ground state's order (spins opposed in 1/6 of the Os–Os pairs at 4.03 Å)", "energy_meV_per_magnetic_atom": 14.1}, {"order": "spins opposed in 1/3 of the Os–Os pairs at 4.03 Å", "energy_meV_per_magnetic_atom": 30}, {"order": "spins opposed in 2/3 of the Os–Os pairs at 4.03 Å", "energy_meV_per_magnetic_atom": 57}, {"order": "spins opposed in all of the Os–Os pairs at 4.03 Å (0.3 μB on Os)", "energy_meV_per_magnetic_atom": 101}]}, "measured": ["Measurements find no magnetic order, down to 2 K, by magnetic susceptibility (Shi et al., Journal of the American Chemical Society, 2013)."], "ground_state": {"method": "r²SCAN", "program": "dft", "energy_above_hull_meV_per_atom": 96}, "notes_on_the_results": {"notes": ["By their coarse meshes of k-points, the list's energies can be several meV off.", "Another structure of this formula, one built by analogy with a form of BaRuO₃, in space group P6_3/mmc, lies 46 meV per atom below the crystal.", "Spins are opposed in 1/6 of the Os–Os pairs at 4.03 Å and in 1/3 at 5.70 Å. The spins form (100) layers 4.0 Å apart, two up and two down. The pairs that O bridges at over 140° are Os–O–Os at 4.03 Å (180°), 1/6 opposed.", "This is the lowest state found from 14 collinear starts. The list's distances and energies, per Os, are from rougher runs with fewer k-points, on the structure relaxed from parallel spins. With the two compared states relaxed and with the full k-points, this state lies 7.2 meV per Os below parallel spins. The list leaves out the state without moments, which lies at +117.", "In its magnetic order, a distortion strains the crystal by up to 1.2%, which is averaged out in the structure that is given. Before that averaging, Os has 6 O (2 at 1.99 and 4 at 2.03 Å).", "Spin–orbit coupling takes the ground state's density of states at the Fermi level from 0.20 to 0.41 per eV per atom.", "By the formula's charges, its Os has four 5d electrons, and in an octahedron spin–orbit coupling usually leaves such an ion with no moment (J = 0). So the real crystal may well have no moments on Os, and no order of them. In our tests K₂OsBr₆ and Ba₂YIrO₆ kept their moments even with the coupling, though both are really non-magnetic (Warzanowski et al., doi:10.1103/PhysRevB.108.125120, 2023; and Hammerath et al., arXiv:1707.06027, 2017)."]}}